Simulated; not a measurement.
{"material": "amorphous SiO₂/largely crystalline HfO₂ with an oxide layer of 75% B and 25% Ag", "family": "dipole layers between amorphous silica and largely crystalline hafnia", "design": {"dopant": "Ag", "codopant": "B", "share": 75}, "added_cations_1e14_per_cm2": {"Ag": 1.81, "B": 5.44}, "method": "Learned potentials made this structure. NEP89 quenched the two films, and PET-MAD relaxed them, and then, with every mass set to 25 u, melted the middle of the stack at 5000 K, held it at 3200 K for 4.5 ps, cooled it to 1400 K in 9 ps and then to 100 K, and relaxed it. r²SCAN at 500 eV (PAW, Γ point, dipole correction) then relaxed it for up to 12 steps, towards 0.12 eV/Å. Atoms tagged 0 stayed where the potentials put them, and those tagged 2 moved as one body. The undoped stacks' and crystalline oxides' values were calculated beforehand in the DFT code, with the same PAW files. A threshold shift is the vacuum step of a blank, which is the same stack with a layer of HfO₂, less this stack's.", "check_against_measurements": "This method missed its check: for six elements, differences between mean shifts were 0.32 V off, where 0.25 was allowed and predicting no change gives 0.44. That supports a large change's direction, and not its size. The other quantities are unchecked. No measured shift was compared for Ag. No measured shift was compared for B.", "limits": "There is no silicon channel, gate metal or fixed charge, and the layer was put at the interface by hand. The potentials have no explicit long-range electrostatics. PET-MAD's energies favour large dipoles more than r²SCAN's do, so it probably exaggerates differences between layers. The slab's free faces can set its gap. The melt's height is fixed by an assumed volume for each oxide, which the added thickness mostly repeats.", "note": "This is one small glass. Its step scatters from glass to glass by 0.6 to 1.2 V, depending on the layer, so only the mean of many is a prediction. A state's shares are as the DFT code divides it among the atoms, and another division would give other shares.", "zero_of_the_shifts": "The blank only adds HfO₂ to HfO₂, which should shift nothing, yet its vacuum step lies 0.26 ± 0.05 V from that of the stack with no layer, for an unknown cause. So the zero of these shifts is unsure by about that much, and those from the blank were mostly more negative than the measured ones.", "threshold_shift_of_all_cells_V": {"mean": -0.613, "standard_error": 0.095, "cells": 127, "mean_from_the_stack_with_no_layer": -0.352}, "r2SCAN": {"vacuum_step_hafnia_less_silica_eV": -2.167, "slab_gap_eV": 3.199, "highest_filled_state_shares": {"O": 0.43, "Si": 0.0, "Hf": 0.02, "B": 0.01, "Ag": 0.54}, "lowest_empty_state_shares": {"O": 0.42, "Si": 0.0, "Hf": 0.51, "B": 0.01, "Ag": 0.07}, "threshold_shift_V": 0.772, "largest_force_left_eV_per_angstrom": 0.104, "dopants": {"Ag": {"effective_coordination_number": 3.53, "oxygen_bond_angstrom": 2.342, "share_of_its_oxygens_on_Si": 0.14, "share_of_its_oxygens_on_Hf": 1.0}, "B": {"effective_coordination_number": 2.94, "oxygen_bond_angstrom": 1.375, "share_of_its_oxygens_on_Si": 0.18, "share_of_its_oxygens_on_Hf": 0.76}}, "Si_O_Si_bridges": 44, "oxygens_on_one_Si": 8, "O_O_bonds": 0}, "structure_from_the_learned_potentials": {"cell_angstrom": [10.5, 10.5, 29.0], "elements": "O O Si O Si O O O O O Si Si O O O O O O O Si O O Si O O O O O Si O O O O Si O Si O Si O O Si O O O Si O O O Si O Si Si Si Si Si O O O O O O O O O Si Si Si Si O Si O Si O O O Hf O O O O O O O Hf Hf O O O O O Hf Hf O O O O O O Hf Hf O O Hf O Hf O O Hf Hf O Hf Hf O O Hf O Hf O O Hf O O O O O O Hf O Hf O O Hf O O O Hf O Hf Hf O O Hf Hf O O O O B O B O O O O O O B B B Ag B Ag", "tags": "111011001000011111000100110010101011101010011011010000000011000001111111212212121112222111212211112111111221122112221222212122221122111211222112111111111111111111", "positions_angstrom": [[1.022, 3.662, 11.808], [10.299, 3.958, 9.526], [2.164, 0.558, 9.671], [2.556, 7.418, 8.879], [0.192, 2.835, 10.654], [9.374, 9.842, 14.955], [2.048, 0.667, 8.052], [3.734, 3.728, 6.118], [1.628, 9.562, 10.021], [0.396, 8.59, 7.834], [4.088, 7.032, 8.528], [5.14, 9.681, 6.999], [4.251, 5.845, 7.441], [2.806, 0.984, 12.958], [5.022, 10.162, 12.326], [7.453, 3.585, 12.5], [0.07, 7.382, 10.025], [0.813, 6.216, 12.122], [7.866, 5.01, 7.729], [4.957, 4.532, 6.803], [5.914, 10.472, 8.201], [8.272, 10.475, 9.474], [1.022, 4.642, 8.692], [4.654, 8.32, 7.738], [6.745, 1.701, 10.7], [6.363, 8.905, 10.386], [7.579, 8.41, 8.03], [7.849, 2.363, 8.468], [6.554, 9.394, 16.497], [9.134, 9.117, 5.957], [5.225, 9.377, 17.488], [1.551, 3.405, 7.78], [7.206, 4.372, 10.052], [1.189, 8.236, 9.182], [7.655, 0.96, 13.014], [9.991, 6.998, 11.522], [4.528, 7.718, 12.033], [7.139, 3.821, 8.548], [3.331, 5.341, 11.972], [9.204, 5.132, 5.586], [1.788, 5.087, 11.492], [6.347, 9.361, 5.924], [3.873, 10.435, 6.326], [2.014, 5.119, 9.86], [5.728, 8.804, 11.888], [7.524, 7.031, 5.843], [6.026, 5.636, 11.984], [1.178, 1.701, 10.157], [2.306, 0.413, 6.468], [3.582, 0.847, 10.448], [7.704, 5.474, 6.181], [7.001, 9.549, 9.024], [0.225, 5.644, 5.974], [2.143, 3.384, 6.238], [7.676, 8.526, 6.404], [5.615, 3.677, 8.019], [6.231, 4.824, 5.774], [2.024, 1.841, 5.735], [4.76, 6.42, 9.851], [9.285, 2.043, 10.841], [0.423, 7.21, 5.518], [0.58, 5.734, 7.568], [1.295, 9.807, 5.802], [1.266, 4.502, 5.409], [0.193, 8.676, 6.242], [4.618, 6.208, 11.458], [7.416, 4.918, 11.546], [8.091, 1.54, 9.844], [8.717, 5.918, 11.584], [6.762, 2.103, 12.291], [5.118, 2.154, 12.509], [4.105, 0.958, 12.016], [9.194, 6.913, 21.756], [7.281, 0.376, 19.62], [7.445, 9.666, 23.53], [5.698, 8.377, 23.15], [7.652, 8.425, 17.165], [2.199, 4.394, 21.566], [0.428, 2.881, 19.641], [3.949, 1.983, 23.589], [7.506, 3.021, 19.471], [9.271, 5.693, 17.561], [4.127, 4.464, 16.327], [9.201, 3.135, 23.154], [0.446, 0.55, 22.056], [5.703, 4.385, 21.57], [0.45, 1.984, 23.583], [0.456, 0.55, 12.89], [3.561, 5.825, 19.717], [7.521, 5.531, 19.972], [9.196, 8.378, 23.148], [9.103, 9.606, 19.459], [3.942, 9.668, 23.524], [7.446, 7.226, 23.577], [5.697, 2.949, 17.513], [1.75, 10.469, 14.803], [6.595, 5.509, 17.622], [9.688, 7.789, 19.026], [7.446, 5.794, 22.05], [7.739, 5.157, 15.85], [3.961, 0.26, 19.903], [2.06, 7.659, 18.985], [5.887, 4.174, 19.294], [1.986, 0.066, 17.63], [7.844, 6.925, 18.509], [3.944, 7.228, 23.576], [3.947, 4.423, 23.522], [2.17, 3.916, 19.523], [2.253, 9.727, 19.368], [0.442, 9.669, 23.521], [3.945, 5.797, 22.05], [0.275, 10.426, 16.269], [4.098, 3.321, 19.66], [7.451, 1.981, 23.591], [3.947, 0.55, 22.062], [0.448, 4.424, 23.518], [9.209, 10.153, 13.103], [5.7, 9.636, 21.572], [2.197, 6.916, 21.752], [5.701, 3.132, 23.157], [2.2, 1.664, 21.768], [4.119, 8.144, 19.743], [5.696, 6.91, 21.76], [0.54, 5.43, 19.658], [2.194, 9.64, 21.566], [9.199, 4.389, 21.567], [2.2, 3.135, 23.152], [5.7, 1.66, 21.775], [5.596, 9.487, 19.499], [6.898, 0.474, 16.461], [9.197, 1.664, 21.77], [7.448, 0.547, 22.063], [10.4, 1.927, 15.887], [2.144, 5.793, 16.85], [9.275, 0.32, 17.864], [2.196, 8.38, 23.146], [7.249, 8.355, 19.796], [7.66, 1.582, 17.915], [0.446, 5.799, 22.044], [7.451, 4.422, 23.525], [9.191, 9.639, 21.57], [9.433, 4.079, 19.344], [0.602, 6.806, 17.727], [0.447, 7.228, 23.572], [2.281, 3.583, 17.543], [7.391, 6.732, 14.68], [9.267, 4.013, 15.297], [6.83, 7.886, 14.234], [0.446, 10.376, 19.97], [2.851, 4.626, 16.863], [8.969, 3.078, 17.426], [0.493, 8.429, 16.745], [9.618, 8.368, 12.267], [6.266, 3.936, 15.445], [6.921, 8.339, 12.92], [6.127, 8.753, 15.069], [5.324, 3.773, 16.409], [1.656, 0.499, 13.537], [3.257, 7.128, 19.465], [3.675, 1.625, 17.739], [9.644, 2.989, 16.114], [3.664, 9.903, 15.785]]}, "structure_after_r2SCAN": {"cell_angstrom": [10.5, 10.5, 29.0], "elements": "O O Si O Si O O O O O Si Si O O O O O O O Si O O Si O O O O O Si O O O O Si O Si O Si O O Si O O O Si O O O Si O Si Si Si Si Si O O O O O O O O O Si Si Si Si O Si O Si O O O Hf O O O O O O O Hf Hf O O O O O Hf Hf O O O O O O Hf Hf O O Hf O Hf O O Hf Hf O Hf Hf O O Hf O Hf O O Hf O O O O O O Hf O Hf O O Hf O O O Hf O Hf Hf O O Hf Hf O O O O B O B O O O O O O B B B Ag B Ag", "tags": "111011001000011111000100110010101011101010011011010000000011000001111111212212121112222111212211112111111221122112221222212122221122111211222112111111111111111111", "positions_angstrom": [[1.043, 3.637, 11.782], [10.288, 3.978, 9.524], [2.101, 0.571, 9.661], [2.556, 7.418, 8.879], [0.146, 2.844, 10.65], [9.154, 10.056, 14.884], [2.048, 0.667, 8.052], [3.734, 3.728, 6.118], [1.629, 9.56, 10.021], [0.396, 8.59, 7.834], [4.088, 7.032, 8.528], [5.14, 9.681, 6.999], [4.251, 5.845, 7.441], [2.705, 0.988, 12.962], [4.895, 10.189, 12.245], [7.381, 3.583, 12.492], [0.075, 7.386, 10.038], [0.831, 6.198, 12.118], [7.866, 5.01, 7.729], [4.957, 4.532, 6.803], [5.914, 10.472, 8.201], [8.25, 10.485, 9.522], [1.022, 4.642, 8.692], [4.654, 8.32, 7.738], [6.665, 1.735, 10.654], [6.348, 8.91, 10.383], [7.579, 8.41, 8.03], [7.849, 2.363, 8.468], [6.231, 9.791, 16.439], [9.134, 9.117, 5.957], [4.885, 9.713, 17.404], [1.551, 3.405, 7.78], [7.193, 4.381, 10.047], [1.189, 8.236, 9.182], [7.538, 0.955, 12.932], [10.002, 6.976, 11.528], [4.538, 7.723, 12.059], [7.139, 3.821, 8.548], [3.354, 5.331, 11.957], [9.204, 5.132, 5.586], [1.808, 5.072, 11.483], [6.347, 9.361, 5.924], [3.873, 10.435, 6.326], [2.023, 5.114, 9.853], [5.674, 8.863, 11.864], [7.524, 7.031, 5.843], [6.06, 5.688, 11.985], [1.04, 1.657, 10.111], [2.306, 0.413, 6.468], [3.49, 0.947, 10.437], [7.704, 5.474, 6.181], [7.001, 9.549, 9.024], [0.225, 5.644, 5.974], [2.143, 3.384, 6.238], [7.676, 8.526, 6.404], [5.615, 3.677, 8.019], [6.231, 4.824, 5.774], [2.024, 1.841, 5.735], [4.77, 6.444, 9.858], [9.21, 2.108, 10.868], [0.423, 7.21, 5.518], [0.58, 5.734, 7.568], [1.295, 9.807, 5.802], [1.266, 4.502, 5.409], [0.193, 8.676, 6.242], [4.636, 6.221, 11.462], [7.417, 4.917, 11.538], [8.05, 1.56, 9.857], [8.739, 5.885, 11.579], [6.661, 2.124, 12.245], [5.025, 2.183, 12.485], [3.995, 1.0, 11.999], [8.76, 7.307, 21.692], [6.859, 0.753, 19.543], [7.01, 10.06, 23.466], [5.263, 8.771, 23.086], [7.359, 8.944, 17.228], [1.764, 4.787, 21.502], [-0.024, 3.275, 19.542], [3.514, 2.377, 23.524], [7.099, 3.414, 19.391], [8.863, 6.046, 17.545], [3.736, 4.903, 16.281], [8.766, 3.528, 23.09], [0.012, 0.943, 21.992], [5.268, 4.779, 21.505], [0.016, 2.377, 23.519], [0.335, 0.562, 12.794], [3.142, 6.213, 19.679], [7.105, 5.917, 19.927], [8.761, 8.772, 23.084], [8.671, 9.978, 19.365], [3.507, 10.061, 23.46], [7.011, 7.619, 23.512], [5.264, 3.349, 17.449], [1.482, 10.808, 14.852], [6.185, 5.879, 17.605], [9.248, 8.125, 19.045], [7.012, 6.188, 21.986], [7.445, 5.422, 15.87], [3.532, 0.641, 19.847], [1.631, 8.041, 18.981], [5.469, 4.567, 19.234], [1.579, 0.526, 17.631], [7.413, 7.318, 18.466], [3.509, 7.621, 23.512], [3.512, 4.816, 23.458], [1.739, 4.289, 19.463], [1.817, 10.109, 19.322], [0.007, 10.062, 23.456], [3.51, 6.19, 21.986], [-0.08, 10.823, 16.23], [3.67, 3.706, 19.591], [7.016, 2.375, 23.527], [3.512, 0.943, 21.998], [0.014, 4.818, 23.453], [9.084, 10.149, 13.002], [5.266, 10.03, 21.507], [1.762, 7.31, 21.688], [5.266, 3.525, 23.092], [1.765, 2.057, 21.704], [3.715, 8.528, 19.649], [5.262, 7.303, 21.696], [0.124, 5.817, 19.614], [1.759, 10.033, 21.502], [8.764, 4.782, 21.502], [1.765, 3.529, 23.088], [5.265, 2.054, 21.711], [5.179, 9.884, 19.434], [6.493, 0.885, 16.366], [8.762, 2.058, 21.706], [7.013, 0.94, 21.999], [10.03, 2.292, 15.835], [1.776, 6.288, 16.792], [8.873, 0.759, 17.812], [1.761, 8.773, 23.081], [6.789, 8.708, 19.772], [7.248, 1.965, 17.835], [0.011, 6.192, 21.98], [7.016, 4.816, 23.46], [8.756, 10.033, 21.506], [8.988, 4.484, 19.285], [0.195, 7.188, 17.731], [0.012, 7.622, 23.508], [1.843, 4.077, 17.478], [7.238, 7.072, 14.824], [9.001, 4.4, 15.175], [6.695, 8.191, 14.286], [0.002, 10.747, 19.908], [2.459, 5.105, 16.802], [8.488, 3.494, 17.258], [0.079, 8.876, 16.879], [9.601, 8.325, 12.301], [5.883, 4.334, 15.399], [6.882, 8.547, 12.951], [5.926, 9.072, 15.027], [4.922, 4.195, 16.349], [1.492, 0.622, 13.507], [2.84, 7.515, 19.42], [3.253, 2.073, 17.601], [9.282, 3.365, 16.006], [3.293, 10.232, 15.896]]}, "run_times": ["melt and quench of 2 cells with the learned potential PET-MAD, 64 runs (162 atoms): 2,825 to 5,617 s each on 4 vCPUs (AMD EPYC, Intel Xeon).", "r²SCAN relaxation, 127 runs (162 atoms): 125 to 1,172 s each on 16 vCPUs (AMD EPYC, Intel Xeon).", "HSE06 single point, 4 runs (162 atoms): 470 to 717 s each on 16 vCPUs (AMD EPYC, Intel Xeon)."]}